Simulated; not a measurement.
{"formula": "YNiC2", "space_group": "Amm2", "property": "relaxed structure and ground state", "method": {"name": "vdW-DF3-opt2", "program": "VASP 6.6.1", "in_general": "The crystal is relaxed with density functional theory in VASP, a plane-wave PAW code, using vdW-DF3-opt2, a nonlocal van der Waals functional, with spin. DFT starts from a learned potential's guess (PET-MAD or PET-OMat) where that lies near the starting structure, and from the starting structure too where the guess goes far. A few collinear magnetic orders are tried wherever a moment survives, and the relaxation keeps the starting symmetry unless such an order lowers it. All this is at 0 K, for perfectly ordered crystals, without zero-point energy, spin–orbit coupling or a Hubbard U. VASP gives the energies, forces and stresses, and our own optimiser moves the atoms and the cell, with the stress corrected for the finite cutoff."}, "values": {"volume_Å3_per_atom": 12.01, "density_g_per_cm3": 5.93, "formation_energy_eV_per_atom": -0.426, "band_gap_eV": 0.0, "magnetic_order": "none"}, "structure": {"cell": {"a": 3.57, "b": 4.497, "c": 5.984}, "sites": [["Y", "2a", 0, 0, 0], ["Ni", "2b", 0.5, 0, 0.3891], ["C", "4e", 0.5, 0.1525, 0.6999]], "relaxed_in": "vdW-DF3-opt2", "starting_structure": "a calculated one from the Materials Project", "before_relaxation": {"space_group": "Amm2", "cell": {"a": 3.611, "b": 4.486, "c": 5.982}, "sites": [["Y", "2a", 0, 0, 0], ["Ni", "2b", 0.5, 0, 0.3897], ["C", "4e", 0.5, 0.1526, 0.6999]]}}, "notes_on_the_results": {"notes": ["Relaxed YNiC₂: space group Amm2, 4 atoms in the primitive cell, 12.01 Å³ per atom, 5.93 g/cm³", "Neighbours: Y has 8 C (4 at 2.62 and 4 at 2.66 Å) and 6 Ni (2 at 2.93 and 4 at 2.95 Å). Ni has 4 C (2 at 1.93 and 2 at 1.98 Å) and 6 Y (2 at 2.93 and 4 at 2.95 Å). C has 1 C at 1.37 Å, 2 Ni at 1.93 and 1.98 Å and 4 Y (2 at 2.62 and 2 at 2.66 Å). The shortest Y–Y distance is 3.57 Å and Ni–Ni 3.57 Å.", "Formation energy: −0.426 eV per atom, from hcp Y (space group P6_3/mmc), ferromagnetic fcc Ni (space group Fm-3m) and graphite (space group P6_3/mmc).", "Magnetism: no moments. No lower state came from starting with parallel spins.", "Band gap (vdW-DF3-opt2): none, so it is a metal. The density of states at the Fermi level, averaged over about 0.1 eV, is 0.31 per eV per atom."]}, "run_times": {"this_calculation": ["VASP, vdW-DF3-opt2 single point, 4 runs (4 atoms, light settings): from 24 s (105 k-points, spin-polarised) to 41 s (504 k-points, spin-polarised) on 16 vCPUs (AMD EPYC), summing to 2.2 min.", "The learned potential PET-OMat, finite-difference Hessian to precondition DFT's relaxation, 2 runs (4 atoms): 7 to 8 s each on 4 vCPUs (AMD EPYC).", "VASP, vdW-DF3-opt2 relaxation, 2 runs (4 atoms): 78 s (448 k-points, 3 steps) and 7.8 min (2,352 k-points, 4 steps) on 16 vCPUs.", "VASP, vdW-DF3-opt2 single point with band energies (4 atoms, 972 k-points, bands at 386 k-points): 80 s on 16 vCPUs (AMD EPYC).", "Together these used 3.4 vCPU-hours."]}}